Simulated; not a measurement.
{"formula": "Ac4MgCr3O12", "space_group": "P-1", "property": "magnetic ground state among collinear orders", "method": {"name": "r²SCAN+U (U = 1 eV on Cr)", "program": "dft", "known_error": "On oxides and halides with a U in our tests, it told rightly whether a magnet has a net moment or is an antiferromagnet in 158 of 184, missed measured ordered moments by 0.3 μB on average, and gave an order to 10 of 11 that really have none."}, "notes": ["The moments are spins alone, and a site's is that within a sphere whose radius is about 0.4 of its atom's shortest bond.", "A label such as Cr1 counts that element's sites, in the structure's order.", "The values with spin–orbit coupling rest on a further run, with no atom moved and the spins started along c. All the others leave it out.", "In our tests on oxides, the gap in r²SCAN with a U missed measured ones by 0.5 eV on average, and was about as often too wide as too narrow."], "caution": "Some of these results are doubtful; see the notes after them.", "structure": {"cell": {"a": 5.556, "b": 5.562, "c": 7.96, "alpha": 90.17, "beta": 90.25, "gamma": 89.89}, "sites": [["Mg", "1a", 0, 0, 0], ["Cr", "1b", 0, 0, 0.5], ["Cr", "1e", 0.5, 0.5, 0], ["Cr", "1h", 0.5, 0.5, 0.5], ["Ac", "2i", 0.0011, 0.4984, 0.2516], ["Ac", "2i", 0.4975, 0.0001, 0.749], ["O", "2i", 0.0132, 0.9788, 0.7468], ["O", "2i", 0.2257, 0.2763, 0.5045], ["O", "2i", 0.2803, 0.2418, 0.9956], ["O", "2i", 0.242, 0.7197, 0.016], ["O", "2i", 0.2759, 0.7739, 0.4837], ["O", "2i", 0.513, 0.4781, 0.2489]], "relaxed_in": "r²SCAN+U (U = 1 eV on Cr)", "starting_structure": "a guess, made by putting other elements into another crystal's structure, and relaxing or resizing it with learned potentials"}, "values": {"magnetic_order": "ferrimagnetic", "kind_of_order_is_decided_in_this_method": true, "net_moment_μB_per_formula_unit": 2.0, "magnetisation_T": 0.095, "site_moments_μB": {"Cr1": 2.37, "Cr2": 1.66, "Cr3": -2.36}, "with_spin_orbit": {"sizes_of_spin_moments_μB": {"Cr": {"from": 1.66, "to": 2.37}}, "net_spin_moment_μB_per_formula_unit": 2.0}, "without_it_on_the_same_k_points": {"sizes_of_spin_moments_μB": {"Cr": {"from": 1.66, "to": 2.37}}, "net_spin_moment_μB_per_formula_unit": 2.0}, "list_of_orders": [{"order": "the ground state's order (spins opposed in all of the Cr1–Cr3 pairs at 3.93 Å, all of the Cr2–Cr3 pairs at 3.98 Å and none of the Cr1–Cr1 pairs at 5.57 Å)", "energy_meV_per_magnetic_atom": -43}, {"order": "spins opposed in all of the Cr1–Cr3 pairs at 3.93 Å, half of the Cr2–Cr3 pairs at 3.98 Å and none of the Cr1–Cr1 pairs at 5.57 Å", "energy_meV_per_magnetic_atom": -37}, {"order": "spins opposed in all of the Cr1–Cr3 pairs at 3.93 Å, none of the Cr2–Cr3 pairs at 3.98 Å and none of the Cr1–Cr1 pairs at 5.57 Å", "energy_meV_per_magnetic_atom": -31}, {"order": "parallel spins", "energy_meV_per_magnetic_atom": 0}]}, "ground_state": {"method": "r²SCAN+U", "program": "dft", "energy_above_hull_meV_per_atom": 3}, "notes_on_the_results": {"notes": ["By their coarse meshes of k-points, the list's energies can be several meV off.", "Spins are opposed in all of the Cr1–Cr3 pairs at 3.93 Å and in all of the Cr2–Cr3 pairs at 3.98 Å. The pairs that O bridges at over 140° are Cr–O–Cr at 3.93 Å (166 to 168°) and 3.98 Å (172°), all opposed.", "This is the lowest state found from 26 collinear starts. The list's distances and energies, per Cr, are from rougher runs with fewer k-points, on the structure relaxed from parallel spins. With the two compared states relaxed and with the full k-points, this state lies 48 meV per Cr below parallel spins. The list leaves out further states, from −28 up.", "The electrons with a U may settle in several states, and this is the lowest that a search found in this cell."]}}